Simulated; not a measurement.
{"formula": "PbBi2MgO6", "space_group": "R3", "property": "effective masses", "method": {"name": "r²SCAN without spin–orbit coupling or phonons, as the bare bands' conductivity masses, averaged over each edge's carriers at 300 K", "program": "The DFT code and BoltzTraP2 26.3.1"}, "notes": ["A carrier's mass is the harmonic mean over directions.", "The distance to the next band is the least at one k-point, among the states within 0.1 eV of the edge.", "Spin–orbit coupling on its heavy atoms can change the masses markedly.", "Coordinates of k are in the reciprocal axes of the conventional cell.", "The remaining notes are on the crystal's structure and ground state.", "The gap in r²SCAN is typically 20 to 30% too narrow, by our tests."], "caution": "Some of these results are doubtful; see the notes after them.", "values": {"electron_mass_mₑ": 3.1, "electron_masses_by_direction_mₑ": {"in the ab plane": 4.6, "along c": 1.9}, "electron_density_of_states_mass_mₑ": 4.4, "effective_density_of_conduction_states_at_300_K_per_cm3": 2.3e+20, "conduction_bottom_at": "Γ", "distance_to_the_next_conduction_band_eV": 2.08, "hole_mass_mₑ": 3.6, "hole_masses_by_direction_mₑ": {"in the ab plane": 4.4, "along c": 2.7}, "hole_density_of_states_mass_mₑ": 7.9, "effective_density_of_valence_states_at_300_K_per_cm3": 5.6e+20, "valence_top_at": "near k = (0.2, −0.05, 1.48)", "distance_to_the_next_valence_band_eV": 0.08}, "structure": {"cell": {"a": 5.811, "c": 14.484}, "sites": [["Pb", "3a", 0, 0, 0], ["Bi", "3a", 0, 0, 0.2159], ["Bi", "3a", 0, 0, 0.7186], ["Mg", "3a", 0, 0, 0.5006], ["O", "9b", 0.0273, 0.6016, 0.7743], ["O", "9b", 0.0371, 0.4333, 0.2715]], "relaxed_in": "r²SCAN", "starting_structure": "a calculated one from the Alexandria database"}, "ground_state": {"method": "r²SCAN", "program": "dft", "energy_above_hull_meV_per_atom": 32, "magnetic_order": "none"}, "notes_on_the_results": {"on_the_method": {"known_error": "We have no test on bands as narrow as its electrons' and holes', whose masses depend strongly on the functional, and whose real carriers often hop as small polarons."}}, "run_times": {"this_property": ["r²SCAN single point with band energies, 2 runs (10 atoms, 4×4×4 k-mesh): 4 s (bands at 1 k-point) and 8 s (bands at 60 k-points) on 4 vCPUs (AMD EPYC).", "r²SCAN single point with band energies, 4 runs (10 atoms, 4×4×4 k-mesh): from 7 s (bands at 320 k-points) to 22 s (bands at 286 k-points) on 16 vCPUs, summing to 55 s.", "BoltzTraP2, band interpolation and Boltzmann transport (10 atoms, 3 bands, 569 irreducible k-points): 8 s on 4 vCPUs (AMD EPYC).", "Together these used 16 vCPU-minutes."]}}